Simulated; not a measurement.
{"formula": "NiPt5Cu6", "space_group": "Immm", "property": "magnetic ground state among collinear orders", "method": {"name": "r²SCAN", "program": "dft", "known_error": "On metals of V to Ni other than oxides and halides in our tests, it told rightly whether a magnet has a net moment or is an antiferromagnet in 82 of 96, made strong magnets' net moments 14% too large on average, and gave moments to 13 of 22 that have no magnetic order. Its competing phases and elements may have used any of our builds. Put on one zero, their energies agreed within 0.13 meV per atom in nine of ten, but about one magnetic run in fifty ended in another state."}, "notes": ["The moments are spins alone, and a site's is that within a sphere whose radius is about 0.4 of its atom's shortest bond.", "A label such as Pt3 counts that element's sites, in the structure's order.", "The values with spin–orbit coupling rest on a further run, with no atom moved and the spins started along c. All the others leave it out.", "Moments that are too large can reverse the polarisation's sign, as they do in iron.", "In our tests r²SCAN made most magnetic metals' net moments too large, a few by over half. A weak moment can be several times too large, and even a large one may not be real."], "caution": "Some of these results are doubtful; see the notes after them.", "values": {"magnetic_order": "ferromagnetic", "kind_of_order_is_decided_in_this_method": false, "net_moment_μB_per_formula_unit": 1.13, "magnetisation_T": 0.084, "site_moments_μB": {"Ni": 0.87, "Pt3": 0.07, "Cu1": 0.03}, "spin_polarisation_at_fermi_level_percent": -35, "with_spin_orbit": {"sizes_of_spin_moments_μB": {"Ni": 0.75}, "net_spin_moment_μB_per_formula_unit": 1.04}, "without_it_on_the_same_k_points": {"sizes_of_spin_moments_μB": {"Ni": 0.83}, "net_spin_moment_μB_per_formula_unit": 1.12}, "list_of_orders": [{"order": "parallel spins", "energy_meV_per_magnetic_atom": 0}, {"order": "spins opposed in all of the Ni–Ni pairs at 3.82 Å, half at 7.04 Å and none at 7.20 Å", "energy_meV_per_magnetic_atom": 4.3}, {"order": "spins opposed in all of the Ni–Ni pairs at 3.82 Å, half at 7.04 Å and all at 7.20 Å", "energy_meV_per_magnetic_atom": 6.1}, {"order": "spins opposed in half of the Ni–Ni pairs at 3.82 Å, half at 7.04 Å and half at 7.20 Å", "energy_meV_per_magnetic_atom": 11.6}]}, "structure": {"cell": {"a": 3.819, "b": 7.198, "c": 11.485}, "sites": [["Ni", "2a", 0, 0, 0], ["Pt", "2d", 0.5, 0, 0.5], ["Pt", "4i", 0, 0, 0.3314], ["Pt", "4j", 0.5, 0, 0.1583], ["Cu", "4h", 0, 0.2507, 0.5], ["Cu", "8l", 0, 0.2487, 0.1653]], "relaxed_in": "r²SCAN", "starting_structure": "a calculated one from the Alexandria database"}, "ground_state": {"method": "r²SCAN", "program": "dft", "energy_above_hull_meV_per_atom": 48}, "notes_on_the_results": {"notes": ["By their coarse meshes of k-points, the list's energies can be several meV off.", "The polarisation is averaged over about 0.1 eV, and is negative since it favours the minority spin.", "The magnetic order is undecided, since the lowest states are too close to rank with confidence. One of them has opposed spins and no net moment, and the values are for another.", "This is the lowest state found from seven collinear starts. The list's distances and energies, per Ni, are from rougher runs with fewer k-points, on the structure relaxed from parallel spins. With the full k-points, and relaxed only where that promised a gain, the best other state lies 1.2 meV per Ni higher. The list leaves out further states, from +13.5 up."]}}